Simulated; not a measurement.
{"formula": "Zr4PdZn", "space_group": "I422", "property": "Bader charges", "method": {"name": "r²SCAN, with Bader's analysis of the density", "program": "our DFT code", "known_error": "In our tests on over 100 crystals, our DFT code's and VASP's mean charges of an element differed by 0.01 e in the median, and by about 0.3 e at most, in perchlorates, where our DFT code's match a calculation with all the electrons."}, "notes": ["A Bader charge is not an oxidation state: in a salt it's usually smaller, and in an alloy it also counts how the atoms share the space.", "Our own script averages the atoms' charges, and gives any maximum of the density on a bond between two like atoms of a non-metal or metalloid to those atoms.", "Electrons between the atoms, as in an electride, count as an atom's unless the density has a maximum there."], "values": {"mean_charges_e": {"Zr": 0.72, "Pd": -1.68, "Zn": -1.21}, "mean_basin_volumes_Å3": {"Zr": 19.5, "Pd": 22.9, "Zn": 19.4}}, "structure": {"cell": {"a": 6.762, "c": 5.266}, "sites": [["Zr", "8j", 0.1561, 0.6561, 0.25], ["Pd", "2a", 0, 0, 0], ["Zn", "2b", 0, 0, 0.5]], "relaxed_in": "r²SCAN", "starting_structure": "a calculated one, made by putting other elements into a structure from the Materials Project or the Crystallography Open Database and relaxing it with the learned potential PET-OMat"}, "ground_state": {"method": "r²SCAN", "program": "our DFT code", "energy_above_hull_meV_per_atom": 25, "magnetic_order": "none"}, "notes_on_the_results": {"notes": ["The remaining notes are on the crystal's structure and ground state.", "The crystal lies 25 meV per atom above another structure of this formula, one built by analogy with a form of Ti₄PdZn, in space group P4/mmm."]}, "run_times": {"this_property": ["Our DFT code, r²SCAN single point with Bader charges (6 atoms, 720 k-points): 21 s on 4 vCPUs (AMD EPYC)."]}}